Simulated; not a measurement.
{"formula": "V9Ir", "space_group": "C2/m", "property": "electric field gradients and quadrupole couplings", "method": {"name": "r²SCAN", "program": "dft", "known_error": "These runs use's own PAW data, which differ from the ground state's."}, "notes": ["The gradients are for atoms at rest. Vzz is the tensor's principal value of largest size. A coupling is the size of eQVzz/h, for the isotope's tabulated quadrupole moment Q (Stone, IAEA, INDC(NDS)-0833, 2021). A site's number counts its element's sites in the structure's order.", "Spin–orbit coupling is left out, which can move the gradients at and beside Ir. In our tests it moved some heavy elements' by next to nothing, and Bi's in Bi₂Se₃ by over half."], "caution": "Some of these results are doubtful; see the notes after them.", "values": {"sites": {"V1": {"Vzz_1e21_V_per_m2": -0.57, "asymmetry": 0.52, "isotope": "51V", "quadrupole_coupling_size_MHz": 0.712, "highest_NQR_line_MHz": 0.148}, "V2": {"Vzz_1e21_V_per_m2": 2.04, "asymmetry": 0.12, "isotope": "51V", "quadrupole_coupling_size_MHz": 2.56, "highest_NQR_line_MHz": 0.548}, "V3": {"Vzz_1e21_V_per_m2": -0.52, "asymmetry": 0.42, "isotope": "51V", "quadrupole_coupling_size_MHz": 0.651, "highest_NQR_line_MHz": 0.137}, "V4": {"Vzz_1e21_V_per_m2": 0.27, "asymmetry": 0.88, "isotope": "51V", "quadrupole_coupling_size_MHz": 0.334, "highest_NQR_line_MHz": 0.066}, "V5": {"Vzz_1e21_V_per_m2": -1.87, "asymmetry": 0.02, "isotope": "51V", "quadrupole_coupling_size_MHz": 2.35, "highest_NQR_line_MHz": 0.504}, "Ir": {"Vzz_1e21_V_per_m2": 2.47, "asymmetry": 0.05, "Vzz_axis": "at 61° to its shortest bond (to V)", "isotope": "191Ir", "quadrupole_coupling_size_MHz": 48.8, "highest_NQR_line_MHz": 24.4}}}, "structure": {"cell": {"a": 12.595, "b": 4.237, "c": 5.163, "beta": 106.27}, "sites": [["V", "2a", 0, 0, 0], ["V", "4i", 0.2029, 0, 0.3009], ["V", "4i", 0.2028, 0, 0.8027], ["V", "4i", 0.3981, 0, 0.6019], ["V", "4i", 0.4003, 0, 0.0942], ["Ir", "2c", 0, 0, 0.5]], "relaxed_in": "r²SCAN", "starting_structure": "a guess, made by putting other elements into another crystal's structure, and relaxing or resizing it with learned potentials"}, "ground_state": {"method": "r²SCAN", "program": "dft", "energy_above_hull_meV_per_atom": null, "magnetic_order": "none"}, "notes_on_the_results": {"notes": ["At Ir, a coarser mesh of k-points changes the gradient by 5%.", "By Löwdin's projections in the DFT code, Ir's d orbitals hold 7.89 electrons, and dxy + dx²−y² − (dxz + dyz)/2 − dz² is +0.02, with z along the axis of Vzz. These counts move charge from anions to cations, so they compare only between sites with like neighbours, and to about 0.03 electron. A positive imbalance makes Vzz more positive, but uneven p orbitals, which aren't counted, often outweigh it.", "The gradient at Ir is less sure than the known error says.", "At V1, V2, V3, V4 and V5, a coarser mesh of k-points may change the gradient by up to a quarter, or by 0.04 × 10²¹ V/m² where it is small.", "Where the asymmetry is near 1, Vzz's sign and axis say little.", "The remaining notes are on the crystal's structure and ground state.", "We don't give the energy above the hull, which is in doubt."]}, "run_times": {"this_property": ["r²SCAN single point with electric field gradients (10 atoms, 3,456 k-points): 99 s on 16 vCPUs (Intel Xeon).", "r²SCAN single point with electric field gradients on a coarser k-mesh as a check (10 atoms, 1,625 k-points): 90 s on 4 vCPUs (Intel Xeon).", "r²SCAN single point (10 atoms, 768 k-points): 22 s on 16 vCPUs (AMD EPYC).", "Together these used 38 vCPU-minutes."]}}